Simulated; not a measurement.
{"formula": "Au2GaBi", "space_group": "Pmmn", "property": "electric field gradients and quadrupole couplings", "method": {"name": "r²SCAN", "program": "dft", "known_error": "These runs use's own PAW data, which differ from the ground state's."}, "notes": ["Spin–orbit coupling is left out, which can move the gradients at and beside Au and Bi. In our tests it moved some heavy elements' by next to nothing, and Bi's in Bi₂Se₃ by over half."], "caution": "Some of these results are doubtful; see the notes after them.", "structure": {"origin_choice": 2, "cell": {"a": 4.158, "b": 5.557, "c": 7.697}, "sites": [["Au", "4e", 0.25, 0.503, 0.2095], ["Ga", "2a", 0.25, 0.25, 0.9184], ["Bi", "2b", 0.25, 0.75, 0.5773]], "relaxed_in": "r²SCAN", "starting_structure": "a calculated one from the Alexandria database"}, "values": {"sites": {"Au": {"Vzz_1e21_V_per_m2": -18.1, "asymmetry": 0.19, "isotope": "197Au", "quadrupole_coupling_size_MHz": 239, "highest_NQR_line_MHz": 120}, "Ga": {"Vzz_1e21_V_per_m2": -2.51, "asymmetry": 0.8, "isotope": "69Ga", "quadrupole_coupling_size_MHz": 10.4, "highest_NQR_line_MHz": 5.72}, "Bi": {"Vzz_1e21_V_per_m2": -12.8, "asymmetry": 0.03, "Vzz_axis": "along b", "isotope": "209Bi", "quadrupole_coupling_size_MHz": 131, "highest_NQR_line_MHz": 21.9}}}, "ground_state": {"method": "r²SCAN", "program": "dft", "energy_above_hull_meV_per_atom": 26, "magnetic_order": "none"}, "notes_on_the_results": {"notes": ["The gradients are for atoms at rest. Vzz is the tensor's principal value of largest size. A coupling is the size of eQVzz/h, for the isotope's tabulated quadrupole moment Q (Stone, IAEA, INDC(NDS)-0833, 2021, and for Bi arXiv:2503.19488).", "By Löwdin's projections in the DFT code, Bi's p orbital along the axis of Vzz holds 1.09 electrons, and the two across it 1.06 each on average. These counts move charge from anions to cations, so they compare only between sites with like neighbours, and to about 0.03 electron. In our tests an imbalance of under 0.2 electron followed the gradient poorly.", "The gradient at Au is less sure than the known error says. Those of linear gold(I) were 11 to 38% too small, and those of square-planar gold(III) up to 1.9 mm/s off, most of all where the measured one is near zero.", "At Au and Ga, a coarser mesh of k-points may change the gradient by up to a quarter, or by 0.04 × 10²¹ V/m² where it is small.", "Where the asymmetry is near 1, Vzz's sign and axis say little."]}, "run_times": {"this_property": ["r²SCAN single point with electric field gradients (8 atoms, 2,288 k-points): 3.8 min on 4 vCPUs (Intel Xeon).", "r²SCAN single point with electric field gradients on a coarser k-mesh as a check (8 atoms, 1,056 k-points): 66 s on 4 vCPUs (Intel Xeon).", "r²SCAN single point (8 atoms, 490 k-points): 33 s on 4 vCPUs (AMD EPYC).", "Together these used 22 vCPU-minutes."]}}